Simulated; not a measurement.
{"formula": "CuBSeS", "space_group": "Cc", "property": "relaxed structure and formation energy", "method": {"name": "r²SCAN", "program": "dft", "known_error": "On compounds other than oxides and halides in our tests, it missed measured formation enthalpies by 0.06 eV per atom and volumes by 1.6% on average. Its competing phases and elements may have used any of our builds. Put on one zero, their energies agreed within 0.13 meV per atom in nine of ten, but about one magnetic run in fifty ended in another state."}, "notes": ["A learned potential took the relaxation's first steps, and DFT finished it. No distortion of lower symmetry was looked for, except any that an order of spins or orbitals brings, so the crystal may be unstable against one.", "The hull is built from a list of measured and predicted phases of these elements, in the same method. Most of those were relaxed by a learned potential and then loosely by DFT, which in a few left the potential's cell as it was.", "In our tests the cohesive energies of 22 transition metals missed by 0.4 eV per atom on average, and a compound carries its elements' errors in proportion.", "Our list of phases has no other structure of this formula, so none was compared.", "r²SCAN puts Cu's and Ag's filled d levels too high, so such a compound's gap is typically 0.6 to 1.1 eV too narrow, and can close."], "values": {"formation_energy_eV_per_atom": -0.308, "energy_above_hull_meV_per_atom": 35, "cohesive_energy_eV_per_atom": 4.2, "band_gap_eV": 1.65, "gap_is_direct": true, "least_direct_gap_eV": 1.65, "density_g_per_cm3": 4.99, "volume_Å3_per_atom": 15.42, "magnetic_order": "none", "dimensions_of_bonding": 3, "is_polar": true, "nearest_neighbours_Å": {"B–S": 1.95, "B–Se": 2.08, "Cu–S": 2.26}, "neighbours": {"Cu": "2 S at 2.26 Å and 2 Se at 2.39 and 2.40 Å [CuS₂Se₂ tetrahedron, angles 99 to 120°]", "B": "2 S at 1.95 Å and 2 Se at 2.08 and 2.09 Å", "Se": "2 B at 2.08 and 2.09 Å (118° apart) and 2 Cu at 2.39 and 2.40 Å", "S": "2 B at 1.95 Å (119° apart) and 2 Cu at 2.26 Å"}, "shortest_distances_of_other_pairs_Å": {"Cu–Cu": 3.41}, "lowest_mixture_of_other_formulas": [{"formula": "Cu3BSe4", "space_group": "I-42m", "share_of_atoms": 0.5, "formation_energy_eV_per_atom": -0.224, "structure_is_from": "Alexandria"}, {"formula": "BS", "space_group": "C2/m", "share_of_atoms": 0.25, "formation_energy_eV_per_atom": -0.479, "structure_is_from": "our own calculations"}, {"formula": "CuBS2", "space_group": "I-42d", "share_of_atoms": 0.25, "formation_energy_eV_per_atom": -0.446, "structure_is_from": "the Materials Project"}], "energy_above_that_mixture_meV_per_atom": 35}, "structure": {"cell": {"a": 7.272, "b": 7.272, "c": 5.846, "beta": 127.08}, "sites": [["Cu", "4a", 0, 0.137, 0], ["B", "4a", 0.0228, 0.385, 0.5011], ["Se", "4a", 0.165, 0.1479, 0.7502], ["S", "4a", 0.1161, 0.4019, 0.2516]], "relaxed_in": "r²SCAN", "before_relaxation": {"source": "a calculated one from the Open Quantum Materials Database", "space_group": "Cc", "cell": {"a": 7.326, "b": 7.327, "c": 5.87, "beta": 127.09}, "sites": [["Cu", "4a", 0, 0.1355, 0], ["B", "4a", 0.0235, 0.3861, 0.5001], ["Se", "4a", 0.1662, 0.1493, 0.7501], ["S", "4a", 0.1152, 0.4023, 0.2502]]}}, "notes_on_the_results": {"notes": ["Through its 2 Se and 2 S, Cu shares corners with 4 Cu (Cu–S/Se–Cu 95 to 98°) and 8 B. Through its 2 Se and 2 S, B shares corners with 8 Cu and 4 B (B–S/Se–B 118 to 119°).", "The formation energy is relative to fcc Cu, α-rhombohedral B, trigonal Se and orthorhombic S₈.", "No moments survive from a start with parallel spins.", "The band gap is direct, at Γ."]}, "run_times": {"relaxation_and_ground_state": ["The learned potential PET-MAD, first guess at the structure, which DFT may not use (8 atoms): 17 s on 4 vCPUs (AMD EPYC).", "r²SCAN single point, 2 runs (8 atoms): 14 s (75 k-points, spin-polarised) and 20 s (300 k-points) on 4 vCPUs.", "r²SCAN relaxation (8 atoms, 75 k-points, 6 steps): 15 s on 4 vCPUs (AMD EPYC).", "r²SCAN single point with band energies, 2 runs (8 atoms, 75 k-points): 9 s (bands at 5 k-points) and 25 s (bands at 149 k-points) on 4 vCPUs (AMD EPYC).", "Together these used 6.7 vCPU-minutes."]}}